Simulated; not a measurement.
{"formula": "VCrB3", "space_group": "Cmcm", "property": "magnetic ground state among collinear orders", "method": {"name": "r²SCAN", "program": "dft", "known_error": "On metals of V to Ni other than oxides and halides in our tests, it told rightly whether a magnet has a net moment or is an antiferromagnet in 82 of 96, made strong magnets' net moments 14% too large on average, and gave moments to 13 of 22 that have no magnetic order. Its competing phases and elements may have used any of our builds. Put on one zero, their energies agreed within 0.13 meV per atom in nine of ten, but about one magnetic run in fifty ended in another state."}, "notes": ["The moments are spins alone, and a site's is that within a sphere whose radius is about 0.4 of its atom's shortest bond.", "Plain r²SCAN's moments in the antiferromagnetic metals that we tested were about right where the measured ones are large, but 1 to 2 μB too high where those are about 2 μB or less. Plain r²SCAN also gives moments, small or large, to many metals that have no magnetic order."], "caution": "Some of these results are doubtful; see the notes after them.", "structure": {"cell": {"a": 2.994, "b": 18.133, "c": 2.957}, "sites": [["V", "4c", 0, 0.0716, 0.25], ["Cr", "4c", 0, 0.7964, 0.25], ["B", "4c", 0, 0.3806, 0.25], ["B", "4c", 0, 0.4761, 0.25], ["B", "4c", 0, 0.672, 0.25]], "relaxed_in": "r²SCAN", "starting_structure": "a calculated one, made by putting other elements into a structure from the Materials Project or the Crystallography Open Database and relaxing it with the learned potential PET-OMat"}, "values": {"magnetic_order": "antiferromagnetic", "kind_of_order_is_decided_in_this_method": true, "net_moment_μB_per_formula_unit": 0.0, "site_moments_μB": {"V": [0.07, -0.07], "Cr": [1.13, -1.13]}, "list_of_orders": [{"order": "the ground state's order (spins opposed in half of the Cr–Cr pairs at 2.69 Å, all at 2.95 Å, all at 2.97 Å and half at 7.52 Å)", "energy_meV_per_magnetic_atom": -36}, {"order": "spins opposed in half of the Cr–Cr pairs at 2.69 Å, all at 2.95 Å, none at 2.97 Å and half at 7.52 Å (0.7 μB on Cr)", "energy_meV_per_magnetic_atom": -12.8}, {"order": "spins opposed in half of the Cr–Cr pairs at 2.69 Å, none at 2.95 Å, all at 2.97 Å and all at 7.52 Å (0.6 μB on Cr)", "energy_meV_per_magnetic_atom": -3.4}, {"order": "spins opposed in half of the Cr–Cr pairs at 2.69 Å, none at 2.95 Å, all at 2.97 Å and none at 7.52 Å (0.5 μB on Cr)", "energy_meV_per_magnetic_atom": -1.2}, {"order": "parallel spins (0.3 μB on Cr)", "energy_meV_per_magnetic_atom": 0}]}, "ground_state": {"method": "r²SCAN", "program": "dft", "energy_above_hull_meV_per_atom": 0}, "notes_on_the_results": {"notes": ["By their coarse meshes of k-points, the list's energies can be several meV off.", "Spins are opposed in half of the Cr–Cr pairs at 2.69 Å and in all at 2.96 Å. The spins form alternating (111) layers, 2.1 Å apart.", "This is the lowest state found from 15 collinear starts. The list's distances and energies, per Cr, are from rougher runs with fewer k-points, on the structure relaxed from parallel spins. With the two compared states relaxed and with the full k-points, this state lies 43 meV per Cr below parallel spins. The list leaves out further states, from −1.0 up."]}}